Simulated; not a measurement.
{"formula": "PbTe", "space_group": "Fm-3m", "property": "refractive index and optical absorption", "method": {"name": "r²SCAN with spin–orbit coupling, by independent particles, with the shift that would give HSE06's gap without the coupling, and without excitons, local fields or phonons", "program": "dft"}, "notes": ["Optical spectrum by independent particles, in the DFT code with r²SCAN and spin–orbit coupling, on the structure that r²SCAN+rVV10 relaxed, without excitons, local fields or phonons. Each transition is smeared by 0.1 eV, which limits how well an onset is placed.", "The remaining notes are on the crystal's structure and ground state.", "The ground state's two gaps alone don't show whether spin–orbit coupling has inverted the bands.", "Without spin–orbit coupling, the gap in r²SCAN+rVV10 of a compound of Pb, Bi or Po can be far wider than the real one, as it is in PbTe and Bi₂Te₃.", "With spin–orbit coupling a gap in r²SCAN+rVV10 is usually too narrow, unless the bands are inverted, so it needn't be nearer the real one than the gap without."], "caution": "Some of these results are doubtful; see the notes after them.", "structure": {"cell": {"a": 6.49}, "sites": [["Pb", "4a", 0, 0, 0], ["Te", "4b", 0.5, 0.5, 0.5]], "relaxed_in": "r²SCAN+rVV10", "starting_structure": "a calculated one from the Materials Project"}, "values": {"refractive_index_at_589_nm": null, "onset_of_direct_absorption_at_1_per_μm_eV": null}, "measured": ["The measured band gap is 0.19 eV, at 4 K, taken here to be of the form with space group Fm-3m (quoted by Romero et al., arXiv:0808.3152, 2008).", "The measured electronic permittivity is 33, from the infrared refractive index (quoted by Egerton, thesis, 1968).", "A measured gap includes the effects of vibrations and of spin–orbit coupling, which usually narrow it, and an optical one is lower again by the exciton's binding. Where the gap is indirect, a value that isn't said to be direct or indirect may be the lowest direct gap."], "ground_state": {"method": "r²SCAN+rVV10", "program": "dft", "energy_above_hull_meV_per_atom": 0, "magnetic_order": "none"}, "notes_on_the_results": {"notes": ["Since the unshifted direct gap with the coupling is so narrow, none of the figures in these notes is given as a value.", "Every transition is moved up by 0.10 eV, which without the coupling would make the least direct gap 1.15 eV, as in HSE06. The coupling narrows r²SCAN's least direct gap by 0.95 eV, to 0.10 eV, which the shift makes 0.20 eV. It narrows r²SCAN's band gap by 0.95 eV, and the same change turns the 1.15 eV in HSE06 into 0.20 eV.", "Averaged over polarisations, absorption reaches 1 per μm (10⁴ cm⁻¹) at 0.20 eV, which is at the band gap of 0.20 eV, and 10 per μm at 0.74 eV. At 589 nm (2.10 eV) it is 115 per μm.", "Up to 7 eV, the mean ε₂ has peaks of 59 at 2.1 eV and 4.5 at 6.4 eV.", "With the ions held, the mean permittivity is 70.55 in the static limit, for a long-wave index of 8.40. At 589 nm the refractive index is 5.75. That photon's energy lies above the direct gap, so the index there is the real part of a complex one, and can change fast with the wavelength. The index doesn't rise from 656 nm to 486, where it is 6.54 and 2.53, so it has no Abbe number.", "Sunlight (AM1.5G) offers 69.0 mA/cm² above the band gap of 0.20 eV, of which a film 500 nm thick on a mirror, with no reflection at its front, absorbs 68.3. With only the radiative loss of a perfect absorber with that gap, the film's efficiency would be 1.5%.", "Without the coupling, by the same functional and shift, absorption would reach 1 per μm at 1.34 eV, which is 0.19 eV above its band gap of 1.15 eV; at 589 nm the absorption would be 73 per μm and the index 7.98; the film's efficiency would be 27.9%.", "The shift exceeds the unshifted direct gap with the coupling, so the strength of the absorption near the edge is uncertain. With the coupling the unshifted direct gap is under 0.15 eV. In this sum one k-point at so narrow a gap stands for its whole cell of the mesh, or is missed, so the absorption near the edge and the permittivity can be out several times over.", "The remaining notes are on the crystal's structure and ground state.", "The crystal's relaxation began in space group Pnma with 8 atoms in the primitive cell, and ended within 0.03 Å of the higher symmetry of space group Fm-3m."], "on_the_method": {"known_error": "Our tests don't cover a spectrum that fails its checks."}}, "run_times": {"this_property": ["r²SCAN single point, 2 runs (2 atoms): 2 s (5×5×5 k-mesh) and 3 s (8×8×8 k-mesh) on 4 vCPUs.", "r²SCAN single point with band energies, 2 runs (2 atoms, 5×5×5 k-mesh): 1 s (bands at 13 k-points) and 3 s (bands at 47 k-points) on 4 vCPUs (AMD EPYC).", "HSE06 single point with band energies (2 atoms, 6×6×6 k-mesh, bands at 1 k-point): 6 s on 16 vCPUs (AMD EPYC).", "r²SCAN+SOC single point with band energies (2 atoms, 5×5×5 k-mesh, with a search for the band edges): 20 s on 4 vCPUs (AMD EPYC).", "r²SCAN+SOC ground state and band symmetries (2 atoms, 6×6×6 k-mesh): 4 s on 16 vCPUs (AMD EPYC).", "r²SCAN+SOC single point with independent-particle optics (2 atoms, 8×8×8 k-mesh, 24×24×24 k-mesh for the optics, 26 empty bands): 46 s on 16 vCPUs (AMD EPYC).", "r²SCAN single point with independent-particle optics, 2 runs (2 atoms, 13 empty bands): 13 s (6×6×6 k-mesh) and 38 s (8×8×8 k-mesh, 24×24×24 k-mesh for the optics) on 4 vCPUs.", "Together these used 20 vCPU-minutes."]}}